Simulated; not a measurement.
{"formula": "YSc2Pt", "space_group": "Cmcm", "property": "relaxed structure and formation energy", "method": {"name": "r²SCAN", "program": "dft", "known_error": "On alloys and other crystals with few anions or none in our tests, it missed measured formation enthalpies by 0.05 eV per atom and volumes by 1.5% on average. Its competing phases and elements may have used any of our builds. Put on one zero, their energies agreed within 0.13 meV per atom in nine of ten, but about one magnetic run in fifty ended in another state."}, "notes": ["A learned potential took the relaxation's first steps, and DFT finished it. No distortion of lower symmetry was looked for, except any that an order of spins or orbitals brings, so the crystal may be unstable against one.", "The values with spin–orbit coupling rest on a further run, with no atom moved. All the others leave it out.", "The hull is built from a list of measured and predicted phases of these elements, in the same method. Most of those were relaxed by a learned potential and then loosely by DFT, which in a few left the potential's cell as it was.", "In our tests the cohesive energies of 22 transition metals missed by 0.4 eV per atom on average, and a compound carries its elements' errors in proportion.", "The states at the Fermi level are averaged over about 0.1 eV.", "The formation energy is relative to hcp Y (ferromagnetic in r²SCAN, unlike the real metal; the moments lower that metal by about 40 meV per Y atom), hcp Sc (ferromagnetic in r²SCAN, unlike the real metal; the moments lower that metal by about 40 meV per Sc atom) and fcc Pt.", "Our list of phases has no other structure of this formula, so none was compared."], "values": {"formation_energy_eV_per_atom": -0.748, "energy_above_hull_meV_per_atom": 44, "cohesive_energy_eV_per_atom": 5.21, "band_gap_eV": 0.0, "states_at_fermi_level_per_eV_per_atom": 1.32, "unenhanced_sommerfeld_coefficient_mJ_per_K2_per_mol_of_atoms": 3.11, "density_g_per_cm3": 6.5, "volume_Å3_per_atom": 23.89, "magnetic_order": "none", "formation_energy_with_spin_orbit_eV_per_atom": -0.751, "band_gap_with_spin_orbit_eV": 0.0, "states_at_fermi_level_with_spin_orbit_per_eV_per_atom": 1.3, "dimensions_of_bonding": 3, "is_polar": false, "nearest_neighbours_Å": {"Sc–Pt": 2.73, "Y–Pt": 2.87}, "neighbours": {"Y": "3 Pt (1 at 2.87 and 2 at 3.60 Å) and 10 Sc (4 at 3.37, 4 at 3.61 and 2 at 3.65 Å)", "Sc": "3 Pt (1 at 2.73 and 2 at 2.77 Å), 4 Sc (1 at 3.06, 2 at 3.17 and 1 at 3.62 Å) and 5 Y (2 at 3.37, 2 at 3.61 and 1 at 3.65 Å)", "Pt": "6 Sc (2 at 2.73 and 4 at 2.77 Å) and 3 Y (1 at 2.87 and 2 at 3.60 Å)"}, "shortest_distances_of_other_pairs_Å": {"Y–Y": 3.91}, "lowest_mixture_of_other_formulas": [{"formula": "YScPt", "space_group": "Pnma", "share_of_atoms": 0.75, "formation_energy_eV_per_atom": -1.057, "structure_is_from": "our own calculations"}, {"formula": "Sc", "share_of_atoms": 0.25}], "energy_above_that_mixture_meV_per_atom": 44}, "structure": {"cell": {"a": 4.506, "b": 11.365, "c": 7.464}, "sites": [["Y", "4c", 0, 0.0516, 0.25], ["Sc", "8f", 0, 0.3434, 0.0449], ["Pt", "4c", 0, 0.799, 0.25]], "relaxed_in": "r²SCAN", "before_relaxation": {"source": "a calculated one from the Alexandria database", "space_group": "Cmcm", "cell": {"a": 4.537, "b": 11.274, "c": 7.457}, "sites": [["Y", "4c", 0, 0.0533, 0.25], ["Sc", "8f", 0, 0.3457, 0.0445], ["Pt", "4c", 0, 0.7988, 0.25]]}}, "notes_on_the_results": {"notes": ["No lower state came from starting with parallel or opposed spins. The first, coarse run had moments, which died in the relaxation."]}, "run_times": {"relaxation_and_ground_state": ["The learned potential PET-MAD, first guess at the structure, which DFT may not use (8 atoms): 12 s on 4 vCPUs (AMD EPYC).", "r²SCAN single point, 15 runs (8 atoms): from 13 s (48 k-points, spin-polarised) to 56 s (240 k-points, spin-polarised, light settings) on 4 vCPUs (AMD EPYC), summing to 9.4 min.", "r²SCAN single point, 4 runs (spin-polarised, light settings): from 10 s (8 atoms, 240 k-points) to 25 s (16 atoms, 120 k-points) on 16 vCPUs (AMD EPYC), summing to 70 s.", "r²SCAN relaxation, 2 runs (8 atoms, 240 k-points, spin-polarised, 7 steps): 32 to 35 s each on 16 vCPUs (AMD EPYC).", "r²SCAN single point with band energies (8 atoms, 240 k-points, bands at 208 k-points): 11 s on 16 vCPUs (AMD EPYC).", "r²SCAN single point with density of states (8 atoms, 108 k-points, 864-point k-mesh for the density of states): 26 s on 4 vCPUs (AMD EPYC).", "r²SCAN+SOC single point with density of states (8 atoms, 108 k-points, 864-point k-mesh for the density of states): 25 s on 16 vCPUs (AMD EPYC).", "Together these used 86 vCPU-minutes."]}}